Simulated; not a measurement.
{"formula": "Ca3AsCl3", "space_group": "Pm-3m", "property": "self-trapping of a carrier as a small polaron", "of": {"carrier": "hole"}, "method": {"name": "r²SCAN+rVV10 supercell at one k-point, searched from several distortions in PBEsol, with the carrier's self-interaction avoided by taking its energy from an orbital of the distorted, neutral cell and its forces from a run with a twentieth of it, and corrected for the cell's size", "program": "VASP 6.6.1, with our DFT code for the permittivities, and pydefect 0.10.1 for the correction", "known_error": "In 34 cases in oxides and halides, of which only three were free holes, it agreed with measurement on whether a carrier traps itself."}, "notes": ["A starting distortion around a single atom was calculated for As, Ca and Cl.", "The remaining notes are on the crystal's structure and ground state.", "The gap in r²SCAN+rVV10 is typically 20 to 30% too narrow, by our tests."], "structure": {"cell": {"a": 5.716}, "sites": [["Ca", "3c", 0, 0.5, 0.5], ["As", "1b", 0.5, 0.5, 0.5], ["Cl", "3d", 0.5, 0, 0]], "relaxed_in": "r²SCAN+rVV10", "starting_structure": "a calculated one from the Materials Project"}, "values": {"trapping_energy_eV": 0.0}, "ground_state": {"method": "r²SCAN+rVV10", "program": "our DFT code", "energy_above_hull_meV_per_atom": 0, "magnetic_order": "none"}, "notes_on_the_results": {"notes": ["The supercell has 56 atoms, and its images lie 11.4 Å apart. In that cell, at one k-point, VASP relaxed four starting distortions with PBEsol, and then with r²SCAN+rVV10 the lowest that stayed localised and the likeliest that didn't. In r²SCAN+rVV10, at that k-point, the undistorted cell's highest filled orbital is 75% on As, 16% on Ca and 9% on Cl, counting only what lies within spheres about the atoms.", "No self-trapped hole was found. Held on a row of As atoms, 5.70 to 5.73 Å apart, that runs right through the supercell and its images, it costs 0.10 eV more than a free hole at the valence-band top, and is on the verge of spreading out. So the trapping energy is given as 0, though that cost is within this method's error. A large polaron, wider than the cell, isn't ruled out."]}, "run_times": {"this_property": ["Our DFT code, r²SCAN single point, 2 runs (7 atoms): 3 s (54 k-points) and 5 s (256 k-points) on 4 vCPUs (Intel Xeon).", "Our DFT code, r²SCAN single point with band energies, 2 runs (7 atoms, 54 k-points): 3 s (bands at 3 k-points) and 6 s (bands at 36 k-points) on 4 vCPUs (Intel Xeon).", "Our DFT code, r²SCAN DFPT Γ-point phonons, permittivity and Born charges with their ground state (7 atoms, 5×5×5 k-mesh, 6×6×6 k-mesh for the field's response in a reduced basis): 52 s on 16 vCPUs (Intel Xeon).", "pydefect, finite-size charge corrections, 4 runs: 2 to 5 s each on 4 vCPUs (AMD EPYC), summing to 14 s."]}}